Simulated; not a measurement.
{"formula": "YIr2", "space_group": "Fd-3m", "property": "vacancy", "of": {"defect": "Ir vacancy", "charge": 0}, "method": {"name": "r²SCAN supercell, relaxed in a fixed cell", "program": "dft", "known_error": "In 25 pure metals the vacancy's energy was 0.3 eV from the measured one on average and up to 1.1 eV off; no alloy or metallic compound was checked, and of magnetic compounds only two oxides, whose O vacancies were 0.3 and 0.9 eV too high."}, "notes": ["It is in a supercell of 48 atoms that repeats every 10.7 Å.", "In the compound the chemical potential of Ir is at most its element's, and wherever it is lower, the vacancy costs less by as much.", "The values leave out spin–orbit coupling."], "caution": "The crystal's structure or ground state is in some doubt; see the notes after the results.", "values": {"formation_energy_with_its_atom_put_in_its_element_eV": 2.41, "the_same_with_no_atom_moved_eV": 2.56, "element_as": "fcc Ir (space group Fm-3m)", "change_of_net_moment_muB": 0.0}, "structure": {"origin_choice": 2, "cell": {"a": 7.539}, "sites": [["Y", "8a", 0.125, 0.125, 0.125], ["Ir", "16d", 0.5, 0.5, 0.5]], "relaxed_in": "r²SCAN", "starting_structure": "a measured one from the Crystallography Open Database"}, "ground_state": {"method": "r²SCAN", "program": "dft", "energy_above_hull_meV_per_atom": 0, "magnetic_order": "none"}, "notes_on_the_results": {"notes": ["Relaxing moves the nearest atoms: 6 Ir by 0.02 Å outwards; 6 Y by 0.01 Å inwards.", "A learned potential (PET-OMat) gave DFT its first guess, and found no other low minimum by pushing the atoms around this vacancy.", "The remaining notes are on the crystal's structure and ground state.", "Spin–orbit coupling takes the ground state's density of states at the Fermi level from 0.52 to 0.73 per eV per atom. So large a change may come from a sharp peak, and is then unreliable."]}, "run_times": {"this_property": ["The learned potential PET-OMat, relaxations of a supercell with a vacancy (47 atoms, 1 defect position): 17 s on 16 vCPUs (Intel Xeon).", "r²SCAN relaxation in a fixed cell, 2 runs (16 k-points): 15 s (48 atoms, 3 steps) and 16 s (47 atoms, 4 steps) on 16 vCPUs (AMD EPYC).", "r²SCAN single point, 3 runs (47 atoms): from 19 s (16 k-points, spin-polarised) to 59 s (6×6×6 k-mesh) on 16 vCPUs (AMD EPYC), summing to 1.7 min.", "r²SCAN single point, 3 runs: from 4 s (6 atoms, 128 k-points) to 19 s (47 atoms, 16 k-points) on 4 vCPUs (AMD EPYC), summing to 34 s.", "Together these used 43 vCPU-minutes.", "Its runs, timed or not, include those on the perfect crystal, but not any shared ones behind its element's energy."]}}